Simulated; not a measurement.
{"formula": "Sr2ZnBiSb", "space_group": "Cmc2_1", "property": "effective masses", "method": {"name": "r²SCAN+rVV10 without spin–orbit coupling or phonons, as the bare bands' conductivity masses, averaged over each edge's carriers at 300 K", "program": "The DFT code and BoltzTraP2 26.3.1"}, "notes": ["A carrier's mass is the harmonic mean over directions.", "The distance to the next band is the least at one k-point, among the states within 0.1 eV of the edge.", "Spin–orbit coupling on its heavy atoms can change the masses markedly.", "Coordinates of k are in the reciprocal axes of the conventional cell.", "The remaining notes are on the crystal's structure and ground state.", "The ground state's two gaps alone don't show whether spin–orbit coupling has inverted the bands.", "Without spin–orbit coupling, the gap in r²SCAN+rVV10 of a compound of Pb, Bi or Po can be far wider than the real one, as it is in PbTe and Bi₂Te₃.", "With spin–orbit coupling a gap in r²SCAN+rVV10 is usually too narrow, unless the bands are inverted, so it needn't be nearer the real one than the gap without."], "caution": "Some of these results are doubtful; see the notes after them.", "values": {"electron_mass_mₑ": 0.23, "electron_masses_by_direction_mₑ": {"along a": 0.14, "along c": 0.29, "along b": 0.41}, "electron_density_of_states_mass_mₑ": 0.28, "effective_density_of_conduction_states_at_300_K_per_cm3": 3.8e+18, "conduction_bottom_at": "Γ", "distance_to_the_next_conduction_band_eV": 0.54, "hole_mass_mₑ": 0.33, "hole_masses_by_direction_mₑ": {"along a": 0.15, "along b": 0.71, "along c": 0.88}, "hole_density_of_states_mass_mₑ": 0.42, "effective_density_of_valence_states_at_300_K_per_cm3": 6.8e+18, "valence_top_at": "Γ", "distance_to_the_next_valence_band_eV": 0.06}, "structure": {"cell": {"a": 4.679, "b": 17.46, "c": 7.987}, "sites": [["Sr", "4a", 0, 0.0253, 0], ["Sr", "4a", 0, 0.2111, 0.3285], ["Zn", "4a", 0, 0.4117, 0.1529], ["Bi", "4a", 0, 0.4302, 0.7851], ["Sb", "4a", 0, 0.1632, 0.7295]], "relaxed_in": "r²SCAN+rVV10", "starting_structure": "a calculated one from the Open Quantum Materials Database"}, "ground_state": {"method": "r²SCAN+rVV10", "program": "dft", "energy_above_hull_meV_per_atom": 24, "magnetic_order": "none"}, "notes_on_the_results": {"notes": ["Spin–orbit coupling may invert these bands, which would make these masses false.", "With spin–orbit coupling the conduction bottom is at a point near k = (0.01, 0.98, 0), so the electrons' masses may differ from these."], "on_the_method": {"known_error": "Spin–orbit coupling takes much of this crystal's gap, so these masses can be far off, which our tests don't cover."}}, "run_times": {"this_property": ["r²SCAN+rVV10 single point with band energies, 6 runs (10 atoms, 80 k-points): from 15 s (bands at 40 k-points) to 35 s (bands at 320 k-points) on 16 vCPUs (AMD EPYC), summing to 2.6 min.", "BoltzTraP2, band interpolation and Boltzmann transport (10 atoms, 5 bands, 562 irreducible k-points): 10 s on 4 vCPUs (Intel Xeon).", "Together these used 42 vCPU-minutes."]}}